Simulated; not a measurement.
{"formula": "FeTh2S5", "space_group": "C2/c", "property": "phonon spectrum", "method": {"name": "harmonic phonons by finite displacements in r²SCAN", "program": "The DFT code for the forces and phonopy 4.13 for the interpolation, with our own scripts for the force constants and sums", "known_error": "In our tests of r²SCAN on magnetic insulators, mostly with a U, the highest optical frequency at Γ, without any longitudinal shift, was typically 1% from the measured one and at worst 35% (17 crystals), and the entropy, which lacks the spins' part, up to 22% too low (4)."}, "notes": ["The force constants are from frozen waves at 6 distinct wavevectors, on a superlattice that is at least 12 Å across.", "The LO–TO splitting is from Born charges and ε∞ found by perturbation theory with PBEsol+U, on the crystal as relaxed in PBEsol+U, with a U of 3.5 eV on Fe, so the longitudinal modes and the highest frequency are less sure than the rest.", "The optical frequencies at Γ are without the shift of the longitudinal modes.", "The sums over the modes are given whether or not the crystal survives to each temperature, and leave out anharmonicity, thermal expansion and the spins' part.", "An instability between the calculated wavevectors could be missed, as could a weak one to a uniform strain.", "The Debye temperature is that of a Debye spectrum with the same mean frequency, and can lie far from the usual one, which rests on the sound waves.", "The dispersion's lines are in the reciprocal axes of the conventional cell, and run from Γ up to the wave that doubles the primitive cell. A point with * is interpolated, which is least sure for the lowest branches, and can make a real mode imaginary. At ζ = 0 the longitudinal modes have their shift for that direction.", "Wavevectors q are in the reciprocal axes of the conventional cell.", "The vibrations are calculated without spin–orbit coupling, which can shift them with such heavy atoms.", "The remaining notes are on the crystal's structure and ground state.", "r²SCAN can choose the wrong magnetic order, or give one to a crystal that really has none."], "caution": "The crystal's structure or ground state is in some doubt; see the notes after the results.", "structure": {"cell": {"a": 15.027, "b": 6.45, "c": 7.192, "beta": 97.11}, "sites": [["Fe", "4c", 0.25, 0.25, 0], ["Th", "8f", 0.1066, 0.2221, 0.5776], ["S", "4e", 0, 0.0734, 0.25], ["S", "8f", 0.0914, 0.3729, 0.9331], ["S", "8f", 0.2211, 0.0733, 0.3103]], "relaxed_in": "r²SCAN", "starting_structure": "a calculated one from the Materials Project"}, "values": {"has_imaginary_modes": false, "highest_frequency_cm-1": 348, "optical_frequencies_at_gamma_cm-1": [61, 76, 77, 78, 79, 91, 95, 96, 102, 104, 113, 117, 124, 142, 144, 152, 168, 173, 175, 177, 179, 185, 199, 201, 211, 212, 213, 219, 235, 237, 238, 238, 242, 256, 260, 267, 270, 273, 278, 285, 300, 302, 323, 325, 335], "highest_longitudinal_frequency_at_gamma_cm-1": 344, "frequencies_at_zone_boundary_cm-1": {"q = (1/2, 1/2, 1/2)": [44, 48, 54, 61, 66, 70, 76, 80, 83, 96, 96, 98, 99, 117, 129, 132, 136, 142, 149, 169, 170, 175, 181, 185, 187, 202, 203, 208, 214, 222, 225, 234, 236, 245, 246, 254, 260, 262, 265, 265, 272, 276, 282, 286, 323, 325, 332, 340], "q = (1, 0, 0)": [45, 48, 51, 61, 74, 75, 76, 77, 82, 91, 96, 102, 104, 117, 120, 124, 145, 146, 153, 164, 172, 178, 178, 179, 197, 203, 203, 204, 216, 220, 221, 227, 234, 241, 251, 256, 264, 264, 267, 267, 279, 281, 301, 306, 309, 318, 327, 333], "q = (1/2, 1/2, 0)": [50, 50, 54, 56, 61, 67, 81, 81, 90, 91, 99, 106, 107, 115, 125, 129, 132, 134, 151, 169, 175, 176, 185, 187, 196, 202, 204, 210, 213, 213, 219, 225, 230, 241, 247, 248, 259, 261, 267, 272, 277, 287, 290, 292, 298, 316, 347, 348], "q = (0, 0, 1/2)": [52, 52, 58, 58, 78, 78, 80, 80, 87, 87, 101, 101, 115, 115, 123, 123, 128, 128, 164, 164, 171, 171, 181, 181, 188, 188, 208, 208, 219, 219, 228, 228, 242, 242, 248, 248, 259, 259, 272, 272, 278, 278, 292, 292, 328, 328, 333, 333], "q = (1, 0, 1/2)": [56, 56, 59, 59, 66, 66, 74, 74, 94, 94, 106, 106, 115, 115, 126, 126, 134, 134, 147, 147, 174, 174, 178, 178, 198, 198, 208, 208, 213, 213, 229, 229, 239, 239, 253, 253, 257, 257, 269, 269, 276, 276, 302, 302, 324, 324, 331, 331]}, "dispersion_cm-1": {"(ζ, 0, 0)": {"ζ = 0": [0, 0, 0, 61, 76, 78, 78, 79, 91, 95, 96, 103, 104, 117, 120, 123, 143, 144, 152, 169, 173, 175, 177, 185, 199, 201, 211, 212, 213, 219, 228, 235, 238, 238, 242, 245, 260, 267, 270, 273, 278, 284, 295, 300, 302, 323, 325, 335], "ζ = 1/2*": [26, 30, 50, 57, 72, 72, 77, 82, 85, 88, 96, 103, 111, 117, 118, 123, 144, 145, 157, 160, 175, 177, 178, 183, 200, 200, 206, 208, 211, 219, 225, 232, 233, 243, 248, 254, 261, 263, 268, 271, 279, 281, 298, 304, 305, 321, 325, 335], "ζ = 1": [45, 48, 51, 61, 74, 75, 76, 77, 82, 91, 96, 102, 104, 117, 120, 124, 145, 146, 153, 164, 172, 178, 178, 179, 197, 203, 203, 204, 216, 220, 221, 227, 234, 241, 251, 256, 264, 264, 267, 267, 279, 281, 301, 306, 309, 318, 327, 333]}, "(0, ζ, 0)": {"ζ = 0": [0, 0, 0, 61, 76, 77, 78, 79, 93, 95, 96, 102, 104, 113, 118, 123, 142, 152, 156, 168, 173, 177, 179, 184, 185, 199, 211, 212, 213, 219, 220, 237, 238, 238, 240, 256, 260, 267, 268, 273, 277, 278, 285, 300, 302, 323, 335, 344], "ζ = 1/2*": [46, 51, 54, 56, 62, 74, 74, 80, 90, 90, 101, 106, 108, 114, 124, 130, 131, 135, 151, 171, 174, 174, 184, 189, 193, 202, 205, 212, 212, 216, 217, 226, 230, 242, 242, 246, 256, 266, 268, 273, 280, 281, 291, 293, 297, 315, 347, 348], "ζ = 1": [45, 48, 51, 61, 74, 75, 76, 77, 82, 91, 96, 102, 104, 117, 120, 124, 145, 146, 153, 164, 172, 178, 178, 179, 197, 203, 203, 204, 216, 220, 221, 227, 234, 241, 251, 256, 264, 264, 267, 267, 279, 281, 301, 306, 309, 318, 327, 333]}, "(0, 0, ζ)": {"ζ = 0": [0, 0, 0, 61, 76, 77, 78, 79, 91, 95, 96, 102, 104, 113, 117, 123, 144, 145, 152, 172, 173, 175, 177, 181, 185, 201, 211, 212, 213, 216, 219, 235, 238, 238, 242, 255, 260, 267, 270, 273, 274, 278, 300, 302, 319, 325, 329, 335], "ζ = 1/4*": [29, 31, 52, 63, 70, 76, 78, 80, 89, 91, 101, 102, 105, 114, 118, 124, 138, 140, 157, 172, 172, 172, 179, 181, 184, 198, 203, 215, 217, 221, 223, 231, 232, 242, 243, 258, 259, 262, 270, 274, 274, 279, 295, 297, 324, 327, 330, 335], "ζ = 1/2": [52, 52, 58, 58, 78, 78, 80, 80, 87, 87, 101, 101, 115, 115, 123, 123, 128, 128, 164, 164, 171, 171, 181, 181, 188, 188, 208, 208, 219, 219, 228, 228, 242, 242, 248, 248, 259, 259, 272, 272, 278, 278, 292, 292, 328, 328, 333, 333]}}, "density_of_states": {"bin_width_cm-1": 20, "percent_of_modes": [0, 1, 5, 9, 7, 7, 7, 4, 7, 6, 9, 7, 8, 10, 5, 2, 5, 2]}, "mean_frequency_cm-1": 184, "mean_frequency_by_element_cm-1": {"Fe": 130, "Th": 93, "S": 231}, "debye_temperature_of_the_mean_frequency_K": 353, "widest_gap_cm-1": 0, "zero_point_energy_meV_per_atom": 34.2, "vibrational_free_energy_meV_per_atom": {"50 K": 34, "100 K": 30, "200 K": 12, "298 K": -17, "600 K": -147, "1000 K": -379}, "vibrational_entropy_J_per_K_mol_atoms": {"50 K": 3.6, "100 K": 10.8, "200 K": 23.4, "298 K": 32.3, "600 K": 49.1, "1000 K": 61.6}, "isochoric_heat_capacity_J_per_K_mol_atoms": {"50 K": 6.7, "100 K": 14.5, "200 K": 21.2, "298 K": 23.1, "600 K": 24.5, "1000 K": 24.8}, "isochoric_specific_heat_at_298_K_J_per_g_K": 0.272, "mean_on_site_force_constant_N_per_m": {"Fe": 62, "Th": 154, "S": 109}, "rms_displacement_along_one_axis_at_298_K_Å": {"Fe": 0.106, "Th": 0.082, "S": 0.09}, "rms_displacement_along_one_axis_at_0_K_Å": {"Fe": 0.051, "Th": 0.031, "S": 0.051}, "rms_displacement_by_axis_at_298_K_Å": {"Fe": {"a": 0.107, "b": 0.105, "c": 0.108}, "Th": {"a": 0.08, "b": 0.089, "c": 0.078}, "S": {"a": 0.086, "b": 0.094, "c": 0.09}}}, "ground_state": {"method": "r²SCAN", "program": "dft", "energy_above_hull_meV_per_atom": 20, "magnetic_order": "antiferromagnetic"}, "notes_on_the_results": {"notes": ["The zone's boundary is listed only where a wave doubles the cell. The softest mode there has 89% of its kinetic energy on Th and 11% on S. Th moves furthest.", "The spectrum has no gap wider than 6 cm⁻¹.", "The forces are those of its calculated antiferromagnetic order at 0 K.", "The remaining notes are on the crystal's structure and ground state.", "Without a U, the gap in r²SCAN of a compound with moments on an open d shell can be several times too narrow."]}, "run_times": {"this_property": ["r²SCAN single point, 118 runs (spin-polarised): from 53 s (16 atoms, 192 k-points) to 3.7 min (32 atoms, 96 k-points) on 16 vCPUs, summing to 4.7 h.", "PBEsol+U single point, 4 runs (16 atoms, spin-polarised): from 12 s (18 k-points, light settings) to 26 s (30 k-points) on 4 vCPUs (AMD EPYC), summing to 73 s.", "PBEsol+U single point (16 atoms, 120 k-points, spin-polarised): 28 s on 16 vCPUs (AMD EPYC).", "PBEsol+U search for the lowest filling of the orbitals, 2 runs (16 atoms, 9 k-points, spin-polarised, light settings): 11 to 43 s each on 4 vCPUs (AMD EPYC).", "PBEsol+U relaxation (16 atoms, 30 k-points, spin-polarised, 6 steps): 22 s on 16 vCPUs (AMD EPYC).", "PBEsol+U single point with band energies, 3 runs (16 atoms, 120 k-points, spin-polarised): from 28 s (bands at 30 k-points) to 45 s (bands at 132 k-points) on 16 vCPUs (AMD EPYC), summing to 1.8 min.", "PBEsol+U DFPT permittivity and Born charges with their ground state (16 atoms, 90 k-points, further k-points of its own for the field's response, spin-polarised): 7.2 min on 16 vCPUs (AMD EPYC).", "phonopy, phonon spectrum and thermal properties from given force constants (16 atoms): 5 s on 4 vCPUs (AMD EPYC).", "phonopy, phonon density of states from given force constants (16 atoms): 3 s on 4 vCPUs (AMD EPYC).", "phonopy, phonon dispersion from given force constants (16 atoms): 1 s on 4 vCPUs (AMD EPYC).", "Together these used 77 vCPU-hours."]}}